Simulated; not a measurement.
{"formula": "Li3AuI4", "space_group": "Pmn2_1", "property": "relaxed structure and formation energy", "method": {"name": "r²SCAN+rVV10", "program": "our DFT code"}, "notes": ["A learned potential took the relaxation's first steps, and DFT finished it. No distortion of lower symmetry was looked for, except any that an order of spins or orbitals brings, so the crystal may be unstable against one.", "The values with spin–orbit coupling rest on a further run, with no atom moved. All the others leave it out. In our tests on six compounds, our DFT code and VASP differed by 0.01 eV per atom on average in the coupling's effect on the formation energy.", "The hull is built from a list of measured and predicted phases of these elements, in the same method. Most of those were relaxed by a learned potential and then loosely by DFT, which in a few left the potential's cell as it was.", "In our tests the cohesive energies of 22 transition metals missed by 0.4 eV per atom on average, and a compound carries its elements' errors in proportion.", "A label such as Li1 counts that element's sites, in the structure's order.", "The formation energy is relative to bcc Li, fcc Au and solid I₂.", "Our list of phases has no other structure of this formula, so none was compared.", "In our tests on compounds of Rh, Ir, Pd, Pt or Au with oxygen or a halogen, the gap in r²SCAN+rVV10 was typically 30 to 50% narrower than HSE06's, which may itself be too wide.", "With spin–orbit coupling a gap in r²SCAN+rVV10 is usually too narrow, so it needn't be nearer the real one than the gap without."], "values": {"formation_energy_eV_per_atom": -0.97, "energy_above_hull_meV_per_atom": 66, "cohesive_energy_eV_per_atom": 2.78, "band_gap_eV": 2.9, "gap_is_direct": true, "least_direct_gap_eV": 2.9, "density_g_per_cm3": 4.7, "volume_Å3_per_atom": 32.07, "magnetic_order": "none", "formation_energy_with_spin_orbit_eV_per_atom": -0.948, "band_gap_with_spin_orbit_eV": 2.68, "least_direct_gap_with_spin_orbit_eV": 2.68, "dimensions_of_bonding": 3, "is_polar": true, "nearest_neighbours_Å": {"Li–I": 2.73, "Au–I": 2.74}, "neighbours": {"Li1": "4 I (1 at 2.73 and 3 at 2.74 Å) [LiI₄ tetrahedron]", "Li2": "4 I (1 at 2.73 and 3 at 2.74 Å) [LiI₄ tetrahedron]", "Au": "4 I (1 at 2.74, 2 at 2.82 and 1 at 2.83 Å) [AuI₄ tetrahedron, angles 106 to 113°]", "I1": "3 Li (2 at 2.73 and 1 at 2.74 Å) and 1 Au at 2.83 Å", "I2": "3 Li (1 at 2.73 and 2 at 2.74 Å) and 1 Au at 2.74 Å", "I3": "3 Li at 2.74 Å and 1 Au at 2.82 Å"}, "lowest_mixture_of_other_formulas": [{"formula": "LiI", "space_group": "Fm-3m", "share_of_atoms": 0.667, "formation_energy_eV_per_atom": -1.365, "structure_is_from": "the Materials Project"}, {"formula": "LiAuI4", "space_group": "P2_1/c", "share_of_atoms": 0.25, "formation_energy_eV_per_atom": -0.503, "structure_is_from": "the Materials Project"}, {"formula": "Au", "share_of_atoms": 0.083}], "energy_above_that_mixture_meV_per_atom": 66}, "structure": {"cell": {"a": 8.963, "b": 7.758, "c": 7.379}, "sites": [["Li", "2a", 0, 0.1693, 0], ["Li", "4b", 0.2467, 0.3338, 0.4996], ["Au", "2a", 0, 0.8307, 0.5162], ["I", "2a", 0, 0.1678, 0.3711], ["I", "2a", 0, 0.8333, 0.8881], ["I", "4b", 0.2475, 0.3354, 0.8712]], "relaxed_in": "r²SCAN+rVV10", "before_relaxation": {"source": "a calculated one from the Alexandria database", "space_group": "Pmn2_1", "cell": {"a": 9.042, "b": 7.925, "c": 7.508}, "sites": [["Li", "2a", 0, 0.1642, 0], ["Li", "4b", 0.2485, 0.3341, 0.499], ["Au", "2a", 0, 0.8331, 0.5058], ["I", "2a", 0, 0.169, 0.3703], ["I", "2a", 0, 0.8331, 0.8804], ["I", "4b", 0.2467, 0.3361, 0.8703]]}}, "notes_on_the_results": {"notes": ["Through its 4 I, each Li shares corners with 8 Li (Li–I–Li 108 to 112°) and 4 Au. Through its 4 I, Au shares corners with 12 Li.", "No moments survive from a start with parallel spins.", "The band gap is direct, at Γ."], "on_the_method": {"known_error": "On compounds with a large volume per atom in our tests, it missed measured formation enthalpies by 0.06 eV per atom and volumes by 1.7% on average. Its competing phases and elements may have used any of our builds. Put on one zero, their energies agreed within 0.13 meV per atom in nine of ten, but about one magnetic run in fifty ended in another state."}}, "run_times": {"relaxation_and_ground_state": ["The learned potential PET-MAD, first guess at the structure, which DFT may not use (16 atoms): 16 s on 4 vCPUs (AMD EPYC).", "Our DFT code, r²SCAN+rVV10 single point, 2 runs (16 atoms, 3×3×3 k-mesh): 22 s and 48 s (spin-polarised) on 4 vCPUs (Intel Xeon).", "Our DFT code, r²SCAN+rVV10 single point (16 atoms, 96 k-points): 15 s on 16 vCPUs (Intel Xeon).", "Our DFT code, r²SCAN+rVV10 relaxation (16 atoms, 3×3×3 k-mesh, 5 steps): 7 s on 16 vCPUs (AMD EPYC).", "Our DFT code, r²SCAN+rVV10 single point with band energies (16 atoms, 3×3×3 k-mesh, bands at 57 k-points): 25 s on 16 vCPUs (Intel Xeon).", "Our DFT code, r²SCAN+rVV10 single point with band energies (16 atoms, 3×3×3 k-mesh, bands at 4 k-points): 13 s on 4 vCPUs (Intel Xeon).", "Our DFT code, r²SCAN+rVV10+SOC single point with band energies, 2 runs (16 atoms, 3×3×3 k-mesh): 34 s (with a search for the band edges over many further k-points) and 39 s (bands at 11 k-points) on 16 vCPUs (Intel Xeon).", "Together these used 39 vCPU-minutes."]}}